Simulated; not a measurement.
{"formula": "C14H10O5", "space_group": "P-1", "property": "orbital make-up of the electronic states", "method": {"name": "r²SCAN+rVV10, with Löwdin's projections of the states", "program": "our DFT code", "known_error": "In our tests on 61 crystals, our DFT code and VASP agreed within 0.05 eV on a centre and 1 point on a share nine times in ten, but another choice of orbitals often changes a share by 10 to 60% of itself, and typically moves a centre by 0.1 eV, or by 0.3 for an early metal's d and 0.7 for a metal's p."}, "notes": ["Our DFT code projects the states on free atoms' orbitals, made orthogonal by Löwdin's method, and our own script averages over energy, so counts and shares are approximate.", "A shell's centre is the mean energy of the middle 80% of its filled states, over all its element's atoms, and its marks are the means around their 10% and 90% points. Its count includes its share of the bonds, so a formally empty shell has one too.", "Energies are from the valence-band top, and states are counted down to −12 eV. A shell may have gaps between its marks, so its centre is a mean and needn't be a level. Weight in a distant band can pull a mark far out, and the centre too.", "The shares of the highest filled and the lowest empty state are means over any states that are degenerate with them. Those within 0.3 eV can differ, since a flatter band nearby can outweigh that state.", "The rest of the states lies in shells that aren't named, such as most elements' outer s, or in no orbital, as between the atoms.", "The remaining notes are on the crystal's structure and ground state.", "In a crystal of molecules, the gap in r²SCAN+rVV10 was typically 35 to 45% narrower than by G₀W₀ in our tests."], "caution": "Some of these results are doubtful; see the notes after them.", "structure": {"cell": {"a": 7.082, "b": 8.616, "c": 8.872, "alpha": 97.63, "beta": 105.29, "gamma": 97.53}, "sites": [["C", "2i", 0.0083, 0.3037, 0.2141], ["C", "2i", 0.0358, 0.0408, 0.2695], ["C", "2i", 0.0379, 0.859, 0.835], ["C", "2i", 0.133, 0.3714, 0.37], ["C", "2i", 0.157, 0.102, 0.4232], ["C", "2i", 0.1858, 0.5395, 0.4234], ["C", "2i", 0.2058, 0.2653, 0.4698], ["C", "2i", 0.3212, 0.5913, 0.5825], ["C", "2i", 0.3895, 0.4774, 0.6719], ["C", "2i", 0.3891, 0.7529, 0.6474], ["C", "2i", 0.4084, 0.3193, 0.1161], ["C", "2i", 0.4707, 0.9269, 0.2063], ["C", "2i", 0.4775, 0.2027, 0.2027], ["C", "2i", 0.4744, 0.4782, 0.1782], ["H", "2i", 0.01, 0.4908, 0.8305], ["H", "2i", 0.05, 0.8199, 0.2895], ["H", "2i", 0.1291, 0.9102, 0.9539], ["H", "2i", 0.2118, 0.0251, 0.5053], ["H", "2i", 0.2996, 0.2807, 0.0009], ["H", "2i", 0.3348, 0.8389, 0.5762], ["H", "2i", 0.3713, 0.0702, 0.7816], ["H", "2i", 0.3849, 0.817, 0.1303], ["H", "2i", 0.4196, 0.5682, 0.1127], ["H", "2i", 0.4437, 0.9333, 0.3229], ["O", "2i", 0.0156, 0.1161, 0.7852], ["O", "2i", 0.0635, 0.6017, 0.887], ["O", "2i", 0.1207, 0.637, 0.3368], ["O", "2i", 0.3302, 0.3183, 0.6177], ["O", "2i", 0.4009, 0.0513, 0.1294]], "relaxed_in": "r²SCAN+rVV10", "starting_structure": "a measured one from the Crystallography Open Database"}, "values": {"filled_shells": {"C 2p": {"electrons_per_atom": 2.6, "centre_eV": -5.58, "lower_mark_eV": -9.8, "upper_mark_eV": -1.2}, "H 1s": {"electrons_per_atom": 0.6, "centre_eV": -6.4, "lower_mark_eV": -10.3, "upper_mark_eV": -3.6}, "O 2p": {"electrons_per_atom": 4.4, "centre_eV": -5.07, "lower_mark_eV": -9.3, "upper_mark_eV": -1.5}}, "shares_within_0.3_eV_of_the_valence_band_top_percent": {"C 2p": 70, "O 2p": 28, "H 1s": 1, "the rest": 1}, "shares_within_0.3_eV_of_the_conduction_band_bottom_percent": {"C 2p": 74, "O 2p": 23, "the rest": 3}, "shares_of_the_highest_filled_state_percent": {"C 2p": 70, "O 2p": 28, "H 1s": 1, "the rest": 1}, "shares_of_the_lowest_empty_state_percent": {"C 2p": 73, "O 2p": 23, "the rest": 3}}, "ground_state": {"method": "r²SCAN+rVV10", "program": "our DFT code", "energy_above_hull_meV_per_atom": 232, "magnetic_order": "none"}, "notes_on_the_results": {"notes": ["What a shell has below the lowest energy that is counted, as in the 2s bands of N, O and F, is left out, so its count can be short. That limit may run through a band here, so the marks and centres of H 1s may depend on it."]}, "run_times": {"this_property": ["Our DFT code, r²SCAN+rVV10 single point with density of states (58 atoms, 36 k-points, 441-point k-mesh for the density of states): 1.9 min on 16 vCPUs (AMD EPYC)."]}}